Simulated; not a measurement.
{"formula": "CrTi3Se8", "space_group": "R-3m", "property": "band gap", "method": {"name": "HSE06, without phonons or spin–orbit coupling", "program": "dft", "known_error": "In our tests HSE06 left no gap in two magnets that are measured to have one of about 1 eV or more."}, "notes": ["The calculation keeps the crystal's symmetry, so it could miss a gap that needs orbitals or charges to order, or atoms to pair.", "The remaining notes are on the crystal's structure and ground state.", "Without a U, r²SCAN+rVV10 can turn an insulating sulfide or selenide with moments into a metal, as r²SCAN did GaV₄S₈ in our tests, though most such metals had no gap in HSE06 either.", "r²SCAN+rVV10 can give a metal moments that are too large, or that the real one lacks, and can choose the wrong order."], "values": {"band_gap_eV": 0.0}, "structure": {"cell": {"a": 7.008, "c": 18.793}, "sites": [["Cr", "3a", 0, 0, 0], ["Ti", "9e", 0.5, 0, 0], ["Se", "6c", 0, 0, 0.2512], ["Se", "18h", 0.1653, 0.8347, 0.0812]], "relaxed_in": "r²SCAN+rVV10", "starting_structure": "a calculated one from the Alexandria database"}, "ground_state": {"method": "r²SCAN+rVV10", "program": "dft", "energy_above_hull_meV_per_atom": 20, "band_gap_eV": 0.0, "magnetic_order": "antiferromagnetic"}, "notes_on_the_results": {"notes": ["The remaining notes are on the crystal's structure and ground state.", "The crystal's relaxation began in space group C2/m with 12 atoms in the primitive cell, and ended within 0.03 Å of the higher symmetry of space group R-3m."]}, "run_times": {"this_property": ["HSE06 single point with band energies, 2 runs (24 atoms, 24 k-points, bands at 10 k-points, spin-polarised): 1.9 to 4.4 min each on 32 vCPUs.", "PBEsol+U single point, 6 runs (24 atoms, 4 k-points, spin-polarised): 13 to 48 s each on 4 vCPUs, summing to 2.3 min.", "PBEsol+U search for the lowest filling of the orbitals (24 atoms, 4 k-points, spin-polarised, light settings): 24 s on 4 vCPUs (AMD EPYC).", "Together these used 3.5 vCPU-hours."]}}